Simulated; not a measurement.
{"formula": "K3Np2TiS6", "space_group": "C2/m", "property": "effective masses", "method": {"name": "r²SCAN without spin–orbit coupling or phonons, as the bare bands' conductivity masses, averaged over each edge's carriers at 300 K", "program": "The DFT code and BoltzTraP2 26.3.1", "known_error": "We have no test on magnets or on f bands, whose masses depend strongly on the functional."}, "notes": ["A carrier's mass is the harmonic mean over directions.", "The distance to the next band is the least at one k-point, among the states within 0.1 eV of the edge.", "The masses are averaged over magnetic domains.", "A density-of-states mass is that of one band with both spins which would hold as many carriers.", "The moments are held in their order, which a real crystal may have lost at 300 K. Another order, even of nearly the same energy, can halve or double a heavy mass.", "In reality an actinide's 5f bands are much changed by spin–orbit coupling and by correlation, which are left out, so the figures for any edge that is made of them are only a rough guide.", "Coordinates of k are in the reciprocal axes of the conventional cell.", "The remaining notes are on the crystal's structure and ground state.", "A partly filled 5f shell has several states in r²SCAN, and a calculation can end in one that is up to 0.1 eV per atom above the lowest, with another gap and another ranking of the magnetic orders.", "The ground state's moments on neptunium are the spins alone, without the orbital moments that spin–orbit coupling brings. The real moments on neptunium, and their order, may be quite different, or they may vanish.", "r²SCAN puts the filled 5f levels of neptunium too high and the empty ones too low, so the real gap may be much wider than r²SCAN's.", "With spin–orbit coupling a gap in r²SCAN is usually too narrow, so it needn't be nearer the real one than the gap without.", "r²SCAN can choose the wrong magnetic order, or give one to a crystal that really has none."], "caution": "Some of these results are doubtful; see the notes after them.", "structure": {"cell": {"a": 6.946, "b": 12.045, "c": 7.689, "beta": 107.85}, "sites": [["K", "2a", 0, 0, 0], ["K", "4g", 0, 0.3307, 0], ["Np", "4h", 0, 0.1651, 0.5], ["Ti", "2d", 0, 0.5, 0.5], ["S", "4i", 0.2552, 0, 0.7018], ["S", "8j", 0.2201, 0.3457, 0.699]], "relaxed_in": "r²SCAN", "starting_structure": "a calculated one from the Alexandria database"}, "values": {"electron_mass_mₑ": 0.61, "electron_masses_by_direction_mₑ": {"along b": 0.3, "at 4° from the normal to the bc plane": 0.9, "at 4° from c": 2.3}, "electron_density_of_states_mass_mₑ": 0.66, "effective_density_of_conduction_states_at_300_K_per_cm3": 1.3e+19, "conduction_bottom_at": "zone-boundary point k = (0, 1, 0)", "distance_to_the_next_conduction_band_of_its_spin_eV": 0.23, "distance_to_the_conduction_bottom_of_the_other_spin_eV": 0.61, "hole_mass_mₑ": 1.6, "hole_masses_by_direction_mₑ": {"along b": 1.0, "along a": 1.3, "normal to the ab plane": 12}, "hole_density_of_states_mass_mₑ": 1.3, "effective_density_of_valence_states_at_300_K_per_cm3": 3.7e+19, "valence_top_at": "Γ", "distance_to_the_next_valence_band_of_its_spin_eV": 0.08, "distance_to_the_valence_top_of_the_other_spin_eV": 2.0}, "ground_state": {"method": "r²SCAN", "program": "dft", "energy_above_hull_meV_per_atom": 39, "magnetic_order": "ferromagnetic", "kind_of_order_is_decided_in_this_method": false}, "notes_on_the_results": {"notes": ["Spin–orbit coupling, which is left out, takes much of r²SCAN's gap, so the real masses may be far from these, and even several times lighter.", "The gap of these bands, 0.19 eV, is well under HSE06's, 1.13, so a light band's mass is probably too light.", "The real crystal may be a metal, without these band edges.", "The remaining notes are on the crystal's structure and ground state.", "The magnetic order is undecided, since an order that lay near or below parallel spins in rougher runs has no final run on this structure.", "A distortion to a lower symmetry strains the crystal by up to 0.5% and shifts atoms by up to 0.04 Å, which is averaged out in the structure that is given."]}, "run_times": {"this_property": ["r²SCAN single point with band energies, 5 runs (12 atoms, 160 k-points, spin-polarised): from 1.9 min (bands at 320 k-points) to 4.0 min (bands at 265 k-points) on 16 vCPUs (Intel Xeon), summing to 15 min.", "BoltzTraP2, band interpolation and Boltzmann transport (12 atoms, 7 bands, 624 irreducible k-points): 12 s on 4 vCPUs (AMD EPYC).", "Together these used 4.0 vCPU-hours."]}}